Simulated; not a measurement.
{"formula": "Rb4KNp3O12", "space_group": "I4/mmm", "property": "altermagnetism and spin splitting", "method": {"name": "r²SCAN+U (U = 1 eV on Np)", "program": "dft", "known_error": "Its classing of a given order agreed with a second analysis for all 137 antiferromagnets in our tests, and r²SCAN overstated the largest splitting by 40% in the one metal that we set against photoemission (Yang et al., arXiv:2405.12575)."}, "notes": ["These values belong to the calculated collinear order, which may well not be the real one, and another order would have others.", "The remaining notes are on the crystal's structure and ground state.", "The moments on neptunium are the spins alone, without the orbital moment, which opposes the spin and is usually as large or larger. The real moments on neptunium, and their order, may be quite different, or they may vanish.", "With spin–orbit coupling a gap in r²SCAN+U is usually too narrow, so it needn't be nearer the real one than the gap without.", "r²SCAN+U can choose the wrong magnetic order, or give one to a crystal that really has none.", "With a U, an order of the f orbitals can distort a crystal far more than it really does."], "structure": {"cell": {"a": 8.781, "c": 8.761}, "sites": [["Rb", "8f", 0.25, 0.25, 0.25], ["K", "2a", 0, 0, 0], ["Np", "2b", 0, 0, 0.5], ["Np", "4c", 0, 0.5, 0], ["O", "4d", 0, 0.5, 0.25], ["O", "4e", 0, 0, 0.2894], ["O", "8i", 0.2902, 0, 0], ["O", "8j", 0.2581, 0.5, 0]], "relaxed_in": "r²SCAN+U (U = 1 eV on Np)", "starting_structure": "a calculated one from the Alexandria database"}, "values": {"is_altermagnet": true, "largest_spin_moment_within_a_sphere_μB": 0.89, "wave_type": "d", "mean_splitting_in_the_top_1_eV_of_filled_states_eV": 0.024, "mean_splitting_in_the_bottom_1_eV_of_empty_states_eV": 0.018, "largest_splitting_in_those_filled_states_eV": 0.213, "is_clearly_below_other_sorts_of_order": false, "best_other_order_less_best_altermagnet_meV_per_magnetic_atom": 0.0}, "ground_state": {"method": "r²SCAN+U", "program": "dft", "energy_above_hull_meV_per_atom": 0, "magnetic_order": "antiferromagnetic"}, "notes_on_the_results": {"notes": ["In the calculated order, spins are opposed in all of the Np2–Np2 pairs at 4.38 Å and in all at 6.21 Å. An element's sites are numbered as they come in the structure. The real crystal's pattern can be another.", "It is an altermagnet, of d-wave type. No translation or inversion takes one spin's atoms to the other's, but a fourfold rotation does. So the two spins' bands are split, with a sign that changes across two surfaces through Γ. Of the orders that were searched, the best that isn't an altermagnet lies within 0.5 meV per magnetic atom of it, which is too close to rank. That compares the best order of each sort on the structure and k-points of the search's rougher runs, and so leaves out what each gains by relaxing. An order that alternates from cell to cell is no altermagnet. For each of the 3 distinct ways to double the cell, the one that is most like this order was also run, with no atom moved from this order's own relaxed structure. The lowest of those, which alternates across the (100) planes, lies within 0.5 meV per magnetic atom of it, which is too close to rank. The energy that is given for the best other order counts the lowest of the doubled cells too.", "The splittings leave out spin–orbit coupling, and are between each band and the same band of the other spin at its k-point. A mean splitting is over a mesh of 251 k-points that is skewed to keep off the planes where symmetry allows no splitting. The largest splitting found in the top 1 eV of the filled states is 0.21 eV, between −0.58 and −0.37 eV from the valence top, at a point near k = (0.5, 0, 0). Bands are paired in order of energy, which understates a splitting where they cross. Here k is in the reciprocal axes of the conventional cell.", "Its class and wave type belong to the distorted crystal, and can be others in space group Im-3m, with which the relaxation began.", "The remaining notes are on the crystal's structure and ground state.", "The crystal's relaxation began in space group Im-3m with 20 atoms in the primitive cell, and didn't keep that symmetry."]}, "run_times": {"this_property": ["r²SCAN+U single point with band energies (20 atoms, 5×5×5 k-mesh, bands at 125 k-points, spin-polarised): 1.9 min on 16 vCPUs (Intel Xeon).", "r²SCAN+U single point (20 atoms, 4×4×4 k-mesh, spin-polarised): 3.1 min on 4 vCPUs (Intel Xeon).", "r²SCAN+U single point, 3 runs (40 atoms, 32 k-points, spin-polarised): 1.9 to 3.4 min each on 16 vCPUs (Intel Xeon), summing to 7.7 min.", "Together these used 2.8 vCPU-hours."]}}